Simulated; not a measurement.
{"property": "formation energy and charge levels of a defect in a 2D semiconductor or insulator", "host": "monolayer MoTe₂ (2H)", "formula": "MoTe2", "defect": "Al on a site of Mo beside a vacancy on a site of Te", "symbol": "Al_Mo–v_Te", "series": ["Atoms on a site of Mo, beside a vacancy on a site of Te, in monolayer MoTe₂, with what is put in changing", "Monolayers with Al on the site of a cation beside a vacancy on the site of an anion, with the host changing"], "method": "Plane-wave PAW DFT in our DFT code, on a free-standing monolayer that repeats only in its plane, with no symmetry and no vibrations. r²SCAN+rVV10 made 114 rough relaxations in a cell of 36 sites at one k-point, from different sites, remade bonds, random moves and net spins, and from the lowest neutral shapes among 120 relaxations in a learned potential. The search had no starts from the learned potential PET-MAD. In 3,051 other cases its starts gave a neutral form over 0.1 eV (4% of a typical gap) below the other first starts' in 1.0%, and such a form of another defect in 2.4%. That test covered only neutral states. r²SCAN+rVV10 relaxed the lowest few at each charge in the main cell of 108 sites at Γ, and HSE06, which has no dispersion here, relaxed the lowest few of those, and each charge's shape at the next. r²SCAN+rVV10 also tried HSE06's lowest. rev-vdW-DF2 relaxed only r²SCAN+rVV10's lowest, or failing that HSE06's. Each of these three functionals has its own lattice, which is held. Forces were brought under 0.025 eV/Å. The charges from −2 to +2 were tried. The screened hybrid is a single point on HSE06's structure. It is r²SCAN with a share of exact exchange that follows the sheet's calculated screening, from 5% at short range to 100% at long range. Spin–orbit coupling is only in the values that name it, which are single points with any moment along the normal. Each listed charge's lowest state in the main cell was tested by our DFT code's search for lower electronic states. A charged cell is corrected to a lone defect by our own form of the dielectric-slab correction (after Komsa and others, Phys. Rev. X 4, 031044), with r²SCAN+rVV10's static polarisabilities and the far atoms' potentials.", "lab_check_and_known_error": "This kind missed its lab check for levels, sites and ionisation energies, and passed it for the type of doping. The levels were measured by tunnelling in Mo and W dichalcogenides on substrates, while these sheets are free, and are themselves uncertain by 0.1 to 0.35 eV. With spin–orbit shifts added, HSE06's one-electron levels missed 21 measured depths by 0.30 eV on average (14% of the gap, against a mark of 10%), mostly by being shallower, and ordered 87% of clearly different pairs rightly. Its charge transition levels missed 12 by 0.29 eV (15%), the screened hybrid's by 0.27 (14%), and both ordered only 55% rightly. HSE06 had the measured type of doping in 24 of 26 cases, and the site, shape or spin in 10 of 14, some of them measured on thicker crystals, and two hosts' ionisation energies missed by 3% on average. Before doubtful measurements were set aside those were 25 of 29, 10 of 15 and, for three hosts, 6%. No formation energy was checked against a measurement. In r²SCAN+rVV10, and mostly in Mo and W dichalcogenides, a cell about twice as large moved formation energies and levels by 0.02 eV on average (under 1% of the mean energy or gap), though a shallow carrier's can move by 0.2. In that functional VASP repeated 49 formation energies to 0.02 eV on average (0.7% of their mean size), and 99 levels to under 0.01 eV (0.3% of the gap). In 59 cases from across this kind, a search with three times the starts found an HSE06 state that was over 0.1 eV lower (4% of a typical gap) at 10 of 195 charges, by up to 0.85 eV, though at none in a Mo or W dichalcogenide.", "definitions": "A defect counts as named while its guests stay near their sites and no other atom leaves its own by most of a bond. Other defects of the same atoms, such as swaps, weren't searched in full. Charge transition levels are thermodynamic, between the lowest shapes and spins found at each charge, and include the weakly screened energy of charging a sheet in vacuum. Of the band gaps, only the screened hybrid's and G₀W₀'s have that energy too, so a level just beyond another method's edge (a negative depth) can be inside a free sheet's gap. The screened hybrid's depths can be a few tenths of an eV too large, as its gap is mostly wider than G₀W₀'s and lacks spin–orbit coupling. A substrate or a dielectric would narrow the gap, and make donors and acceptors shallower. A carrier spreads over the cell if its mean weight on the outer half of the atoms is over 60% of that on all. A charge that is only such a carrier isn't counted, and a method that doesn't hold a charge has no value for its levels. A defect that is positive at mid-gap acts as a donor, and one that is negative as an acceptor, while a neutral one may still be a deep trap. There two charges are given where a level lies within 0.1 eV, and a neutral defect's spread carrier counts as given up. The screening length is 2π times the in-plane polarisability. One-electron levels are Kohn–Sham eigenvalues above that method's valence band, aligned by the far atoms with no charge correction. They're among the ten bands on either side of the last filled one, less those that spread over the cell. Without spin or spin–orbit coupling each holds two electrons. HSE06's solid reservoirs have r²SCAN+rVV10's cells, which are scaled to its own minimum unless they hold layers, chains or molecules. In a limit that is rich in one of the host's elements, the monolayer sets the other's, and no further compound is considered. A method in which the monolayer is unstable against its elements has no such limits. Heights count from the bent sheet, and nearest atoms are in Å from the defect's middle, with z along the normal. Moments are Hirshfeld's. A small v is a vacancy.", "notes": ["Al_Mo–v_Te(0) has another spin within 0.05 eV in HSE06, so its spin is undecided.", "Al_Mo–v_Te(0) has opposed moments in HSE06, which favours them, so it may be a broken-symmetry stand-in for the true spin state. Its largest moment is 1.2 μB there, and 1.1 in r²SCAN+rVV10.", "Al_Mo–v_Te(-1) has opposed moments in HSE06, which favours them, so it may be a broken-symmetry stand-in for the true spin state. Its largest moment is 1.3 μB there, and 1.1 in r²SCAN+rVV10.", "Al_Mo–v_Te(-2) has opposed moments in HSE06, which favours them, so it may be a broken-symmetry stand-in for the true spin state. Its largest moment is 1.3 μB there, and 1.0 in r²SCAN+rVV10.", "In HSE06 the level to the charge +2 lies well inside the valence band, and isn't listed."], "host_values": {"lattice_constants_Å": {"HSE06": [3.512], "r²SCAN+rVV10": [3.54], "rev-vdW-DF2": [3.538]}, "bonds_in_HSE06_Å": {"Mo–Te": [2.7]}, "band_gap_eV": {"HSE06": 1.57, "screened hybrid": 1.9, "r²SCAN+rVV10": 1.17, "rev-vdW-DF2": 1.11, "r²SCAN+rVV10 with spin–orbit coupling": 1.04, "G₀W₀ from r²SCAN, on HSE06's structure": 1.67}, "valence_band_from_the_vacuum_eV": {"HSE06": -5.22, "screened hybrid": -5.4, "r²SCAN+rVV10": -5.08, "rev-vdW-DF2": -5.08, "r²SCAN+rVV10 with spin–orbit coupling": -4.95}, "static_screening_length_in_r²SCAN+rVV10_Å": 67.6, "carriers_trapped_by_the_perfect_sheet": {"about": "In the same cells and methods, the sheet with no defect was searched for a pair of holes or of electrons that traps itself, from joined atoms and broken bonds, and in HSE06 for a single carrier, from a few distortions. A positive depth means that they are lower trapped than in the band, and a negative one that the state is metastable. No barrier to trapping was calculated, and none of this was checked against a measurement.", "states": [{"carriers": "an electron", "structure_in_HSE06": "No bond is made or broken. The largest moment is 0.78 μB, on Mo.", "transition": "(0/-1)", "below_the_conduction_band_eV": {"HSE06": -0.06, "screened hybrid": 0.02}}, {"carriers": "two electrons", "structure_in_HSE06": "No bond is made or broken. The largest moment is 0.80 μB, on Mo.", "transition": "(0/-2)", "below_the_conduction_band_eV": {"HSE06": -0.33, "screened hybrid": -0.24}}]}, "formation_energy_eV_per_formula_unit": {"HSE06": -1.0, "r²SCAN+rVV10": -0.66, "rev-vdW-DF2": -0.53}}, "formation_energy_when_neutral_eV": {"from fcc Al, bcc Mo and solid Te (P3_121)": {"HSE06": 3.1, "r²SCAN+rVV10": 3.01, "rev-vdW-DF2": 3.15}, "on the two limits": "They are lower bounds, since a guest's own compounds with the host's elements may form first, which can raise them by several eV.", "Mo-rich, with Al from fcc Al": {"HSE06": 2.6, "r²SCAN+rVV10": 2.68, "rev-vdW-DF2": 2.89}, "Te-rich, with Al from fcc Al": {"HSE06": 2.1, "r²SCAN+rVV10": 2.35, "rev-vdW-DF2": 2.62}}, "energy_to_part_it_into_its_two_neutral_defects_eV": {"HSE06": 1.77, "r²SCAN+rVV10": 1.74, "rev-vdW-DF2": 1.52}, "charge_with_the_Fermi_level_at_mid_gap": {"HSE06": "0 or -1", "screened hybrid": "0 or -1", "r²SCAN+rVV10": "0 or -1", "rev-vdW-DF2": "0 or -1"}, "charges_stable_within_the_gap": {"HSE06": [1, 0, -1, -2], "screened hybrid": [1, 0, -1, -2]}, "charge_transition_levels": [{"transition": "(+1/0)", "from_the_vacuum_eV": {"HSE06": -4.97, "screened hybrid": -5.04, "r²SCAN+rVV10": -5.0, "rev-vdW-DF2": -4.77, "r²SCAN+rVV10 with spin–orbit coupling": -4.97}, "above_the_valence_band_eV": {"HSE06": 0.25, "screened hybrid": 0.36, "r²SCAN+rVV10": 0.08, "rev-vdW-DF2": 0.31, "r²SCAN+rVV10 with spin–orbit coupling": -0.02}, "below_the_conduction_band_eV": {"HSE06": 1.32, "screened hybrid": 1.54, "r²SCAN+rVV10": 1.09, "rev-vdW-DF2": 0.8, "r²SCAN+rVV10 with spin–orbit coupling": 1.06}}, {"transition": "(0/-1)", "from_the_vacuum_eV": {"HSE06": -4.41, "screened hybrid": -4.38, "r²SCAN+rVV10": -4.43, "rev-vdW-DF2": -4.52, "r²SCAN+rVV10 with spin–orbit coupling": -4.41}, "above_the_valence_band_eV": {"HSE06": 0.81, "screened hybrid": 1.02, "r²SCAN+rVV10": 0.64, "rev-vdW-DF2": 0.56, "r²SCAN+rVV10 with spin–orbit coupling": 0.53}, "below_the_conduction_band_eV": {"HSE06": 0.76, "screened hybrid": 0.88, "r²SCAN+rVV10": 0.53, "rev-vdW-DF2": 0.55, "r²SCAN+rVV10 with spin–orbit coupling": 0.5}}, {"transition": "(-1/-2)", "from_the_vacuum_eV": {"HSE06": -3.81, "screened hybrid": -3.75, "r²SCAN+rVV10": -3.78, "rev-vdW-DF2": -3.85, "r²SCAN+rVV10 with spin–orbit coupling": -3.76}, "above_the_valence_band_eV": {"HSE06": 1.41, "screened hybrid": 1.65, "r²SCAN+rVV10": 1.3, "rev-vdW-DF2": 1.23, "r²SCAN+rVV10 with spin–orbit coupling": 1.19}, "below_the_conduction_band_eV": {"HSE06": 0.16, "screened hybrid": 0.26, "r²SCAN+rVV10": -0.12, "rev-vdW-DF2": -0.12, "r²SCAN+rVV10 with spin–orbit coupling": -0.15}}], "agreement_of_the_methods": "HSE06, r²SCAN+rVV10 and rev-vdW-DF2 agree on the sign of the formation energy from the elements, and span 0.14 eV, or 4% of the largest. HSE06, screened hybrid, r²SCAN+rVV10 and rev-vdW-DF2 agree on its charge at mid-gap, though a level lies close to there. From the vacuum, the 4 functionals' (+1/0) levels span 0.27 eV, or 17% of HSE06's gap. From the vacuum, the 4 functionals' (0/-1) levels span 0.14 eV, or 9% of HSE06's gap. From the vacuum, the 4 functionals' (-1/-2) levels span 0.10 eV, or 6% of HSE06's gap.", "states": [{"charge": 1, "method": "HSE06", "net_spin_μB": 0, "structure": "One Te lies in the sheet's middle plane, with 2 Mo at 2.53 and 3.03 Å and 1 Al at 2.95 Å. One Mo lies in the sheet's middle plane, in a hollow, with 2 Mo at 2.67 Å and 7 Te at 2.71 (×4), 2.93 (×2) and 3.03 Å. One Al lies 0.66 Å sideways from a site of Mo, with 5 Te at 2.63 (×2), 2.65 (×2) and 2.95 Å and 2 Mo at 3.00 Å. A site of Te is empty. A site of Te is empty. A site of Mo is empty, and around it Te–Te is 3.58, 3.61 and 3.95 (×2) Å, against 3.51 and 3.57 Å in the perfect sheet. Of the host's atoms, these have drawn together: Mo–Mo from 3.51 to 3.08 Å.", "Bader_charges_e": ["Te -0.51", "Mo +0.66", "Al +1.92"], "one_electron_levels_in_the_gap_eV": {"HSE06": ["0.78: empty, 67% on Mo, 32% on Te", "1.07: empty, 65% on Mo, 33% on Te", "1.41 (×2): empty, 70% on Mo, 30% on Te", "1.48: empty, 57% on Mo, 43% on Te", "1.55: empty, 67% on Mo, 32% on Te"], "r²SCAN+rVV10 with spin–orbit coupling": ["0.35 (×2): empty", "0.59 (×2): empty", "0.83 (×2): empty", "0.93 (×4): empty"]}, "charge_correction_eV": 0.63, "nearest_atoms": ["Te 0.53 0.21 0.00", "Mo -2.13 1.65 0.00", "Al 0.80 -2.73 0.00", "Mo 2.81 1.31 0.00", "Te 2.67 -3.03 -1.82", "Te 2.67 -3.03 1.82", "Te -1.07 -3.13 1.83", "Te -1.07 -3.13 -1.83", "Mo -2.45 4.29 0.00", "Mo -4.62 0.68 0.00", "Te -0.74 3.11 1.79", "Te -0.74 3.11 -1.79", "Te -2.80 -0.26 1.80", "Te -2.80 -0.26 -1.81", "Te -4.19 2.88 -1.68", "Te -4.19 2.87 1.68", "Mo -0.91 -5.19 0.00", "Mo 2.58 -5.15 0.00", "Te 4.32 0.00 1.81", "Te 4.32 0.00 -1.81", "Mo 4.47 -2.00 0.00", "Te 2.66 3.10 1.93", "Te 2.66 3.10 -1.93", "Mo -2.89 -2.28 0.00", "Mo 1.09 4.12 0.00", "Te 0.85 -6.14 1.81", "Te 0.85 -6.14 -1.81"], "next_states_found": [{"higher_by_eV": {"HSE06": 0.27}, "net_spin_μB": 2, "structure": "One Te lies 1.79 Å inwards and 0.12 Å sideways from a site of Te, with 2 Mo at 2.55 and 2.59 Å and 1 Al at 2.78 Å. One Al lies 0.87 Å sideways from a site of Mo, with 5 Te at 2.65 (×4) and 2.78 Å and 2 Mo at 2.84 Å. A site of Te is empty, and around it Mo–Mo is 4.23 Å, against 3.51 Å in the perfect sheet. Of the host's atoms, these have drawn together: Mo–Mo from 3.51 to 2.99 Å, Mo–Mo from 3.51 to 3.12 Å and Mo–Mo from 3.51 to 3.13 Å. Its moments are opposed (a broken-symmetry state), so this isn't a true gap between multiplets."}, {"higher_by_eV": {"HSE06": 0.36}, "net_spin_μB": 0, "structure": "One Te lies in the sheet's middle plane, in a hollow, with 2 Mo at 2.51 Å and 1 Al at 2.60 Å. One Al lies 1.19 Å sideways from a site of Mo, with 5 Te at 2.60 and 2.67 (×4) Å and 2 Mo at 2.66 Å. A site of Te is empty, and around it Mo–Mo is 3.03 Å, against 3.51 Å in the perfect sheet. A site of Te is empty, and around it Mo–Mo is 3.03 Å, against 3.51 Å in the perfect sheet. Of the host's atoms, these have drawn together: Mo–Mo from 3.51 to 3.03 Å and Mo–Mo from 3.51 to 3.11 Å (×2)."}]}, {"charge": 0, "method": "HSE06", "net_spin_μB": 3, "structure": "One Te lies 1.79 Å inwards and 0.16 Å sideways from a site of Te, with 2 Mo at 2.56 Å and 1 Al at 2.75 Å. One Al lies 0.87 Å sideways from a site of Mo, with 5 Te at 2.65 (×4) and 2.75 Å and 2 Mo at 2.84 Å. A site of Te is empty, and around it Mo–Mo is 4.22 Å, against 3.51 Å in the perfect sheet. Of the host's atoms, these have drawn together: Mo–Mo from 3.51 to 3.11 Å and Mo–Mo from 3.51 to 3.12 Å.", "largest_moments_μB": ["Mo 1.25", "Mo 1.25", "Mo -0.37", "Mo 0.27", "Mo 0.27", "Mo 0.25", "Mo 0.25"], "Bader_charges_e": ["Te -0.52", "Al +1.92"], "one_electron_levels_in_the_gap_eV": {"HSE06": ["1.26: up, empty, 73% on Mo, 26% on Te", "1.34: up, empty, 60% on Mo, 38% on Te", "1.38 (×2): up, empty, 50% on Mo, 50% on Te", "0.82: down, empty, 71% on Mo, 27% on Te", "1.08: down, empty, 71% on Mo, 28% on Te", "1.50: down, empty, 75% on Mo, 25% on Te"], "r²SCAN+rVV10 with spin–orbit coupling": ["0.35: empty", "0.57: empty", "0.83: empty", "0.87: empty", "0.93 (×2): empty", "0.96: empty"]}, "nearest_atoms": ["Te 0.00 0.61 0.01", "Al 0.00 -2.14 0.01", "Mo 2.11 2.06 0.00", "Mo -2.11 2.07 0.00", "Te 1.91 -2.28 1.84", "Te -1.91 -2.28 1.84", "Te 1.91 -2.27 -1.83", "Te -1.91 -2.27 -1.83", "Mo 1.77 -4.37 0.00", "Mo -1.76 -4.37 0.00", "Te -1.76 3.85 -1.90", "Te 1.76 3.85 -1.90", "Te 1.76 3.85 1.91", "Te -1.76 3.85 1.91", "Te 3.57 0.73 -1.82", "Te -3.58 0.73 -1.82", "Te 3.58 0.73 1.83", "Te -3.58 0.73 1.83", "Te 0.00 -5.33 1.80", "Te 0.00 -5.32 -1.80", "Mo 3.68 -1.28 0.00", "Mo -3.68 -1.28 0.00", "Mo 0.00 4.69 0.00"], "next_states_found": [{"higher_by_eV": {"HSE06": 0.0}, "net_spin_μB": 1, "structure": "One Te lies in the sheet's middle plane, bridging two atoms, with 2 Mo at 2.54 and 2.98 Å and 1 Al at 2.84 Å. One Mo lies in the sheet's middle plane, in a hollow, with 2 Mo at 2.67 Å and 7 Te at 2.71 (×4), 2.93 (×2) and 2.98 Å. One Al lies 0.58 Å sideways from a site of Mo, with 5 Te at 2.63 (×2), 2.66 (×2) and 2.84 Å and 2 Mo at 3.05 Å. A site of Te is empty. A site of Te is empty. A site of Mo is empty, and around it Te–Te is 3.55, 3.61 and 3.96 (×2) Å, against 3.51 and 3.57 Å in the perfect sheet."}, {"higher_by_eV": {"HSE06": 0.09}, "net_spin_μB": 3, "structure": "One Te lies in the sheet's middle plane, bridging two atoms, with 2 Mo at 2.55 and 2.95 Å and 1 Al at 2.70 Å. One Mo lies in the sheet's middle plane, in a hollow, with 2 Mo at 2.66 Å and 7 Te at 2.70 (×4), 2.92 (×2) and 2.95 Å. One Al lies 0.39 Å sideways from a site of Mo, with 5 Te at 2.67 (×4) and 2.70 Å. A site of Te is empty. A site of Te is empty. A site of Mo is empty, and around it Te–Te is 3.56, 3.60 and 3.95 (×2) Å, against 3.51 and 3.57 Å in the perfect sheet."}]}, {"charge": -1, "method": "HSE06", "net_spin_μB": 2, "structure": "One Te lies 1.78 Å inwards and 0.18 Å sideways from a site of Te, with 2 Mo at 2.56 and 2.58 Å and 1 Al at 2.73 Å. One Al lies 0.88 Å sideways from a site of Mo, with 5 Te at 2.64 (×3), 2.66 and 2.73 Å and 2 Mo at 2.84 Å. A site of Te is empty, and around it Mo–Mo is 4.21 Å, against 3.51 Å in the perfect sheet. Of the host's atoms, these have drawn together: Mo–Mo from 3.51 to 3.12 Å.", "largest_moments_μB": ["Mo 1.31", "Mo 1.18", "Mo -0.59", "Mo -0.34", "Mo 0.27", "Mo 0.22", "Te -0.15"], "Bader_charges_e": ["Te -0.53", "Al +1.93"], "one_electron_levels_in_the_gap_eV": {"HSE06": ["0.21: up, filled, 65% on Mo, 34% on Te", "1.31: up, empty, 68% on Mo, 31% on Te", "1.43: up, empty, 61% on Mo, 39% on Te", "1.48: up, empty, 56% on Te, 42% on Mo", "0.07: down, filled, 64% on Mo, 33% on Te", "0.25: down, filled, 70% on Mo, 29% on Te", "0.99: down, empty, 72% on Mo, 27% on Te"], "r²SCAN+rVV10 with spin–orbit coupling": ["0.02: filled", "0.11: filled", "0.21: filled", "0.50: empty", "0.93: empty", "0.98: empty"]}, "charge_correction_eV": 0.63, "nearest_atoms": ["Te 0.01 0.59 0.01", "Al -0.01 -2.14 0.02", "Mo 2.11 2.05 0.00", "Mo -2.10 2.07 0.00", "Te 1.89 -2.26 1.84", "Te 1.88 -2.26 -1.82", "Te -1.92 -2.27 1.85", "Te -1.92 -2.27 -1.83", "Mo -1.78 -4.36 0.01", "Mo 1.78 -4.36 0.01", "Te -1.76 3.86 -1.91", "Te 1.76 3.86 -1.89", "Te -1.76 3.86 1.91", "Te 1.76 3.87 1.89", "Te -3.57 0.73 -1.82", "Te -3.57 0.73 1.82", "Te 3.58 0.73 -1.83", "Te 3.58 0.74 1.84", "Te 0.00 -5.32 1.80", "Te 0.00 -5.31 -1.79", "Mo 3.67 -1.27 0.00", "Mo -3.68 -1.28 0.01", "Mo -0.01 4.69 0.00"], "next_states_found": [{"higher_by_eV": {"HSE06": 0.08}, "net_spin_μB": 2, "structure": "One Te lies in the sheet's middle plane, bridging two atoms, with 2 Mo at 2.54 and 2.97 Å and 1 Al at 2.83 Å. One Mo lies in the sheet's middle plane, in a hollow, with 2 Mo at 2.66 Å and 7 Te at 2.70 (×4), 2.92 (×2) and 2.97 Å. One Al lies 0.56 Å sideways from a site of Mo, with 5 Te at 2.63 (×4) and 2.83 Å and 2 Mo at 3.11 and 3.13 Å. A site of Te is empty. A site of Te is empty. A site of Mo is empty, and around it Te–Te is 3.55, 3.58 and 3.95 (×2) Å, against 3.51 and 3.57 Å in the perfect sheet."}, {"higher_by_eV": {"HSE06": 0.14}, "net_spin_μB": 0, "structure": "One Te lies 1.78 Å inwards and 0.14 Å sideways from a site of Te, with 2 Mo at 2.55 and 2.58 Å and 1 Al at 2.77 Å. One Al lies 0.88 Å sideways from a site of Mo, with 5 Te at 2.65 (×4) and 2.77 Å and 2 Mo at 2.87 Å. A site of Te is empty, and around it Mo–Mo is 4.29 Å, against 3.51 Å in the perfect sheet. Of the host's atoms, these have drawn together: Mo–Mo from 3.51 to 3.12 Å and Mo–Mo from 3.51 to 3.16 Å. Its moments are opposed (a broken-symmetry state), so this isn't a true gap between multiplets."}]}, {"charge": -2, "method": "HSE06", "net_spin_μB": 1, "structure": "One Te lies 1.77 Å inwards and 0.19 Å sideways from a site of Te, with 2 Mo at 2.57 Å and 1 Al at 2.72 Å. One Al lies 0.89 Å sideways from a site of Mo, with 5 Te at 2.65 (×4) and 2.72 Å and 2 Mo at 2.86 Å. A site of Te is empty, and around it Mo–Mo is 4.23 Å, against 3.51 Å in the perfect sheet.", "largest_moments_μB": ["Mo 1.26", "Mo 1.25", "Mo -0.61", "Mo -0.61", "Mo -0.33", "Te -0.15", "Mo -0.07"], "Bader_charges_e": ["Te -0.54", "Al +1.94"], "one_electron_levels_in_the_gap_eV": {"HSE06": ["0.16: up, filled, 67% on Mo, 32% on Te", "0.32: up, filled, 63% on Mo, 35% on Te", "1.46: up, empty, 67% on Mo, 33% on Te", "1.56: up, empty, 56% on Te, 43% on Mo", "0.11: down, filled, 58% on Mo, 37% on Te, 5% on Al", "0.17: down, filled, 70% on Mo, 29% on Te", "0.38: down, filled, 69% on Mo, 29% on Te", "1.55: down, empty, 60% on Mo, 39% on Te"], "r²SCAN+rVV10 with spin–orbit coupling": ["0.06: filled", "0.16 (×2): filled", "0.21: filled", "0.34: filled", "0.99: empty", "1.03: empty"]}, "charge_correction_eV": 2.56, "nearest_atoms": ["Te 0.00 0.59 -0.02", "Al 0.00 -2.14 -0.01", "Mo 2.11 2.05 0.00", "Mo -2.11 2.05 0.00", "Te 1.90 -2.26 -1.84", "Te -1.90 -2.26 -1.84", "Te 1.90 -2.26 1.83", "Te -1.90 -2.26 1.82", "Mo 1.82 -4.35 -0.01", "Mo -1.82 -4.35 -0.01", "Te 1.76 3.86 1.89", "Te -1.76 3.86 1.89", "Te 1.76 3.86 -1.89", "Te -1.76 3.87 -1.89", "Te 3.58 0.73 1.83", "Te -3.58 0.73 1.83", "Te 3.58 0.74 -1.84", "Te -3.58 0.74 -1.84", "Te 0.00 -5.30 -1.78", "Te 0.00 -5.29 1.76", "Mo 3.68 -1.27 0.00", "Mo -3.68 -1.27 0.00", "Mo 0.00 4.69 0.00"], "next_states_found": [{"higher_by_eV": {"HSE06": 0.38}, "net_spin_μB": 3, "structure": "One Al lies 0.14 Å along the normal and 0.65 Å sideways from a site of Mo, with 5 Te at 2.63, 2.66 (×3) and 2.72 Å and 2 Mo at 3.04 Å. A site of Te is empty, and around it Mo–Mo is 4.13 Å, against 3.51 Å in the perfect sheet. The two sites are 2.71 Å apart. Of the host's atoms, these have drawn together: Mo–Mo from 3.51 to 3.16 Å. Its moments are opposed (a broken-symmetry state), so this isn't a true gap between multiplets."}]}], "lowest_neutral_shapes_of_the_search": [{"method": "r²SCAN+rVV10, roughly, in the small cell", "above_the_lowest_eV": 0.0, "net_spin_μB": 1, "structure": "One Te lies 1.78 Å inwards and 0.33 Å sideways from a site of Te, with 2 Mo at 2.53 and 3.14 Å and 1 Al at 2.83 Å. One Mo lies in the sheet's middle plane, in a hollow, with 2 Mo at 2.64 and 2.67 Å and 7 Te at 2.70 (×2), 2.73 (×2), 2.96 (×2) and 3.14 Å. One Al lies 0.63 Å sideways from a site of Mo, with 5 Te at 2.65 (×2), 2.67 (×2) and 2.83 Å and 2 Mo at 2.98 and 3.02 Å. A site of Te is empty. A site of Mo is empty, and around it Te–Te is 3.67 (×2) and 3.91 (×2) Å, against 3.54 and 3.59 Å in the perfect sheet."}, {"method": "r²SCAN+rVV10, roughly, in the small cell", "above_the_lowest_eV": 0.0, "net_spin_μB": 1, "structure": "One Te lies 1.79 Å inwards and 0.17 Å sideways from a site of Te, with 2 Mo at 2.54 and 2.61 Å and 1 Al at 2.75 Å. One Al lies 0.88 Å sideways from a site of Mo, with 5 Te at 2.66 (×4) and 2.75 Å and 2 Mo at 2.83 and 2.87 Å. A site of Te is empty, and around it Mo–Mo is 4.25 Å, against 3.54 Å in the perfect sheet. Of the host's atoms, these have drawn together: Mo–Mo from 3.54 to 3.13 Å, Mo–Mo from 3.54 to 3.16 Å and Mo–Mo from 3.54 to 3.17 Å."}, {"method": "r²SCAN+rVV10, roughly, in the small cell", "above_the_lowest_eV": 0.25, "net_spin_μB": 3, "structure": "One Te lies in the sheet's middle plane, bridging two atoms, with 2 Mo at 2.54 and 3.07 Å and 1 Al at 2.71 Å. One Mo lies in the sheet's middle plane, in a hollow, with 2 Mo at 2.65 and 2.69 Å and 7 Te at 2.71 (×4), 2.95 (×2) and 3.07 Å. One Al lies 0.43 Å sideways from a site of Mo, with 5 Te at 2.67 (×4) and 2.71 Å and 2 Mo at 3.27 Å. A site of Te is empty. A site of Te is empty. A site of Mo is empty, and around it Te–Te is 3.66, 3.69 and 3.90 (×2) Å, against 3.54 and 3.59 Å in the perfect sheet. Of the host's atoms, these have drawn together: Mo–Mo from 3.54 to 3.13 Å."}, {"method": "r²SCAN+rVV10, roughly, in the small cell", "above_the_lowest_eV": 0.43, "net_spin_μB": 1, "structure": "One Te lies 1.38 Å sideways from a site of Mo, with 2 Mo at 2.54 Å and 1 Al at 2.64 Å. From it, that site's other neighbours are 4 Te at 3.62 (×2) and 3.70 (×2) Å. One Al lies 1.25 Å sideways from a site of Mo, with 5 Te at 2.64, 2.68 (×2) and 2.70 (×2) Å and 2 Mo at 2.69 and 2.71 Å. A site of Te is empty, and around it Mo–Mo is 3.08 Å, against 3.54 Å in the perfect sheet. A site of Te is empty, and around it Mo–Mo is 3.08 Å, against 3.54 Å in the perfect sheet. Of the host's atoms, these have drawn together: Mo–Mo from 3.54 to 3.07 Å, Mo–Mo from 3.54 to 3.08 Å and Mo–Mo from 3.54 to 3.19 Å."}], "run_times": ["r²SCAN+rVV10 single point in our DFT code (36 atoms): 14 s on 4 vCPUs (AMD EPYC).", "r²SCAN+rVV10 rough relaxations of the search, up to eight in turn, in our DFT code, 28 runs (35 atoms): 79 to 1,437 s each on 4 vCPUs (AMD EPYC 9755).", "relaxations with a learned potential, and not DFT (35 atoms): 3 s on one shared H100.", "r²SCAN+rVV10 single point in our DFT code, 7 runs (107 to 108 atoms): 43 to 345 s each on 16 vCPUs (AMD EPYC, AMD EPYC 9755).", "r²SCAN+rVV10 relaxation in our DFT code, 23 runs (107 atoms): 149 to 1,418 s each on 16 vCPUs (AMD EPYC 9755, Intel Xeon 6975P-C, Intel Xeon Platinum 8375C).", "HSE06 single point in our DFT code (108 atoms): 14 s on one H100.", "HSE06 relaxation in our DFT code, 18 runs (107 atoms): 14 to 50 s each on one H100.", "HSE06 search for a lower electronic state in our DFT code, 7 runs (107 atoms): 52 to 105 s each on one H100.", "r²SCAN+rVV10 search for a lower electronic state in our DFT code, 7 runs (107 atoms): 611 to 1,756 s each on 16 vCPUs (AMD EPYC 9755).", "screened hybrid single point in our DFT code (108 atoms): 31 s on one H200.", "screened hybrid single point with a search for a lower electronic state in our DFT code, 5 runs (107 atoms): 52 to 170 s each on one H100.", "rev-vdW-DF2 single point in our DFT code (108 atoms): 26 s on 16 vCPUs (AMD EPYC).", "rev-vdW-DF2 relaxation with a search for a lower electronic state in our DFT code, 5 runs (107 atoms): 134 to 568 s each on 16 vCPUs (AMD EPYC 9755, Intel Xeon 6975P-C).", "r²SCAN+rVV10 spin–orbit single point in our DFT code (108 atoms): 15 s on one H200.", "r²SCAN+rVV10 spin–orbit single point with a search for a lower electronic state in our DFT code, 5 runs (107 atoms): 23 to 69 s each on one H100."]}